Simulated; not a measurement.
{"material": "amorphous SiO₂/largely crystalline HfO₂ with an oxide layer of 50% Al and 50% Lu", "family": "dipole layers between amorphous silica and largely crystalline hafnia", "design": {"dopant": "Al", "codopant": "Lu", "share": 50}, "added_cations_1e14_per_cm2": {"Al": 3.63, "Lu": 3.63}, "method": "Learned potentials made this structure. NEP89 quenched the two films, and PET-MAD relaxed them, and then, with every mass set to 25 u, melted the middle of the stack at 5000 K, held it at 3200 K for 4.5 ps, cooled it to 1400 K in 9 ps and then to 100 K, and relaxed it. r²SCAN at 500 eV (PAW, Γ point, dipole correction) then relaxed it for up to 12 steps, towards 0.12 eV/Å. Atoms tagged 0 stayed where the potentials put them, and those tagged 2 moved as one body. The undoped stacks' and crystalline oxides' values were calculated beforehand in the DFT code, with the same PAW files. A threshold shift is the vacuum step of a blank, which is the same stack with a layer of HfO₂, less this stack's.", "check_against_measurements": "This method missed its check: for six elements, differences between mean shifts were 0.32 V off, where 0.25 was allowed and predicting no change gives 0.44. That supports a large change's direction, and not its size. The other quantities are unchecked. Measured with Al alone, in other stacks: +40 mV for each 10¹⁴/cm² (Suarez-Segovia et al., IEEE Electron Device Letters), and +0.12 V for 0.56 nm of its oxide (Zheng et al., IEEE Transactions on Electron Devices, 2022). No measured shift was compared for Lu.", "limits": "There is no silicon channel, gate metal or fixed charge, and the layer was put at the interface by hand. The potentials have no explicit long-range electrostatics. PET-MAD's energies favour large dipoles more than r²SCAN's do, so it probably exaggerates differences between layers. The slab's free faces can set its gap. The melt's height is fixed by an assumed volume for each oxide, which the added thickness mostly repeats.", "note": "This is one small glass. Its step scatters from glass to glass by 0.6 to 1.2 V, depending on the layer, so only the mean of many is a prediction. A state's shares are as the DFT code divides it among the atoms, and another division would give other shares.", "zero_of_the_shifts": "The blank only adds HfO₂ to HfO₂, which should shift nothing, yet its vacuum step lies 0.26 ± 0.05 V from that of the stack with no layer, for an unknown cause. So the zero of these shifts is unsure by about that much, and those from the blank were mostly more negative than the measured ones. This layer's mean shift is negative from the blank and positive from the stack with no layer, so the calculation doesn't show which way it moves a threshold.", "threshold_shift_of_all_cells_V": {"mean": -0.135, "standard_error": 0.084, "cells": 128, "mean_from_the_stack_with_no_layer": 0.13}, "r2SCAN": {"vacuum_step_hafnia_less_silica_eV": -0.306, "slab_gap_eV": 4.269, "highest_filled_state_shares": {"O": 0.95, "Si": 0.0, "Hf": 0.05, "Al": 0.0, "Lu": 0.0}, "lowest_empty_state_shares": {"O": 0.66, "Si": 0.11, "Hf": 0.09, "Al": 0.05, "Lu": 0.09}, "threshold_shift_V": -1.396, "largest_force_left_eV_per_angstrom": 0.154, "dopants": {"Al": {"effective_coordination_number": 3.96, "oxygen_bond_angstrom": 1.789, "share_of_its_oxygens_on_Si": 0.23, "share_of_its_oxygens_on_Hf": 0.69}, "Lu": {"effective_coordination_number": 4.71, "oxygen_bond_angstrom": 2.17, "share_of_its_oxygens_on_Si": 0.31, "share_of_its_oxygens_on_Hf": 0.69}}, "Si_O_Si_bridges": 43, "oxygens_on_one_Si": 10, "O_O_bonds": 0}, "structure_from_the_learned_potentials": {"cell_angstrom": [10.5, 10.5, 29.0], "elements": "O O O O O Si Si Si Si O Si Si O O O O O O O O Si Si O O Si Si O O O O Si O O Si Si O O Si O O Si Si Si Si O Si O O O O O O Si Si O O O Si O O O O O Si O O O O O Si O O Hf O Hf Hf Hf Hf O O O O O O O O O O O Hf O O O O O O O O O O O O O O Hf Hf Hf O O O O O Hf Hf Hf O O O O O Hf Hf Hf Hf Hf Hf O Hf O Hf Hf O O O O O Hf Hf O O Hf O O O O Al Lu O O O Al O Al Lu Lu O O O O O O O Lu Al", "tags": "01101001111001001110010101100011110000111111101110000111000000000011100122111121112121122122212112121221121221212121121212212222112211112122211211111111111111111111", "positions_angstrom": [[1.5, 6.109, 8.708], [9.046, 3.329, 10.033], [0.001, 2.05, 11.763], [9.453, 1.032, 5.381], [9.114, 5.596, 17.932], [4.208, 8.184, 6.386], [9.647, 2.476, 6.176], [8.539, 6.004, 11.335], [0.982, 8.686, 11.557], [3.664, 9.441, 10.44], [7.595, 3.941, 9.588], [3.072, 6.487, 8.575], [7.533, 4.379, 8.078], [7.69, 7.278, 11.915], [8.498, 3.562, 5.763], [2.8, 2.696, 7.7], [2.038, 1.53, 9.895], [2.504, 2.217, 12.309], [7.401, 10.269, 15.443], [9.347, 2.106, 7.739], [7.524, 4.675, 6.491], [3.848, 2.806, 13.018], [7.769, 8.031, 7.82], [4.274, 1.662, 14.088], [6.704, 9.218, 7.85], [0.188, 7.023, 9.108], [6.456, 8.306, 14.008], [3.265, 4.152, 5.616], [8.193, 6.123, 6.107], [9.105, 8.671, 5.58], [1.504, 1.339, 11.407], [5.154, 2.933, 12.037], [9.143, 0.674, 9.916], [6.266, 2.067, 11.275], [9.963, 10.041, 5.893], [0.976, 9.902, 5.373], [5.645, 8.907, 6.665], [2.952, 1.328, 8.565], [5.723, 0.54, 11.152], [10.209, 10.029, 16.353], [6.282, 7.28, 12.744], [3.707, 7.946, 11.104], [9.12, 1.972, 10.884], [5.49, 3.386, 18.855], [1.258, 10.294, 11.715], [2.338, 2.895, 6.144], [7.823, 1.982, 11.932], [3.702, 6.732, 10.048], [10.378, 8.172, 12.563], [3.351, 7.867, 7.74], [0.69, 3.065, 6.012], [9.98, 10.101, 7.515], [4.397, 5.188, 6.254], [4.976, 10.224, 9.948], [5.971, 9.157, 9.288], [5.815, 5.826, 13.172], [5.934, 4.643, 6.051], [2.359, 10.478, 5.988], [3.961, 5.355, 7.823], [3.424, 9.337, 5.566], [2.252, 0.192, 7.621], [2.692, 1.472, 5.394], [4.458, 0.77, 8.829], [8.807, 7.499, 6.713], [10.143, 7.243, 7.576], [4.354, 6.725, 5.64], [0.69, 8.334, 9.961], [9.598, 6.324, 10.106], [6.514, 2.744, 9.827], [9.003, 0.622, 8.296], [7.481, 0.161, 7.867], [2.364, 7.894, 11.992], [3.957, 4.988, 23.198], [5.107, 3.237, 23.623], [7.961, 8.59, 19.559], [2.202, 4.898, 15.658], [10.489, 6.886, 17.286], [8.317, 1.552, 19.509], [10.357, 3.247, 23.627], [6.676, 4.079, 17.868], [7.179, 6.726, 19.948], [1.484, 5.341, 17.557], [2.665, 3.245, 23.573], [6.625, 3.163, 20.017], [5.428, 4.989, 21.809], [1.546, 10.298, 19.94], [2.974, 3.215, 16.332], [5.426, 8.49, 21.806], [10.354, 10.246, 23.622], [0.151, 10.09, 18.379], [7.912, 10.244, 23.572], [7.954, 8.494, 21.615], [5.428, 1.492, 21.804], [5.104, 8.871, 16.28], [2.662, 10.242, 23.569], [5.588, 3.716, 15.399], [5.075, 8.003, 11.931], [2.706, 1.497, 21.614], [9.707, 1.39, 17.984], [2.704, 8.496, 21.61], [9.091, 7.341, 15.73], [5.104, 10.241, 23.619], [5.102, 6.739, 23.621], [7.255, 1.268, 17.774], [7.152, 7.952, 15.907], [1.292, 10.247, 22.096], [2.728, 1.406, 19.204], [7.955, 4.993, 21.617], [10.353, 6.743, 23.623], [3.619, 6.961, 18.551], [7.91, 6.747, 23.572], [3.951, 9.984, 18.923], [6.546, 3.241, 22.097], [5.686, 10.385, 17.931], [1.296, 3.247, 22.098], [1.534, 8.485, 17.828], [9.655, 8.22, 18.539], [7.957, 1.496, 21.616], [6.667, 10.248, 19.903], [7.914, 3.244, 23.574], [2.563, 5.155, 19.303], [3.955, 8.49, 23.195], [9.205, 8.494, 23.2], [8.048, 4.865, 19.401], [6.542, 6.741, 22.098], [9.208, 4.993, 23.201], [2.661, 6.746, 23.565], [3.96, 1.49, 23.198], [1.48, 6.747, 20.025], [8.753, 1.085, 16.214], [6.543, 10.242, 22.097], [0.176, 8.496, 21.81], [1.938, 3.192, 19.736], [5.016, 0.976, 16.362], [2.525, 9.898, 15.203], [4.426, 4.513, 19.139], [9.209, 1.496, 23.201], [2.75, 8.389, 19.48], [0.178, 1.5, 21.81], [2.706, 4.991, 21.612], [1.291, 6.745, 22.094], [9.253, 10.272, 19.866], [1.76, 0.857, 17.536], [0.176, 4.995, 21.808], [9.231, 5.245, 12.606], [7.083, 4.274, 16.15], [5.29, 10.235, 14.693], [9.181, 3.323, 19.75], [0.052, 1.599, 14.982], [3.77, 6.164, 15.44], [5.038, 5.252, 14.605], [1.217, 6.947, 15.562], [4.389, 2.451, 15.711], [3.032, 8.099, 16.242], [9.78, 3.246, 13.875], [4.69, 1.979, 18.676], [6.674, 5.977, 15.74], [7.048, 8.764, 17.78], [8.33, 3.145, 15.495], [3.583, 4.2, 13.786], [7.349, 5.137, 10.619], [0.593, 4.667, 14.486], [10.227, 6.726, 14.017], [1.217, 0.415, 15.798]]}, "structure_after_r2SCAN": {"cell_angstrom": [10.5, 10.5, 29.0], "elements": "O O O O O Si Si Si Si O Si Si O O O O O O O O Si Si O O Si Si O O O O Si O O Si Si O O Si O O Si Si Si Si O Si O O O O O O Si Si O O O Si O O O O O Si O O O O O Si O O Hf O Hf Hf Hf Hf O O O O O O O O O O O Hf O O O O O O O O O O O O O O Hf Hf Hf O O O O O Hf Hf Hf O O O O O Hf Hf Hf Hf Hf Hf O Hf O Hf Hf O O O O O Hf Hf O O Hf O O O O Al Lu O O O Al O Al Lu Lu O O O O O O O Lu Al", "tags": "01101001111001001110010101100011110000111111101110000111000000000011100122111121112121122122212112121221121221212121121212212222112211112122211211111111111111111111", "positions_angstrom": [[1.5, 6.109, 8.708], [9.126, 3.279, 10.007], [0.072, 1.979, 11.763], [9.453, 1.032, 5.381], [9.59, 5.287, 17.944], [4.208, 8.184, 6.386], [9.647, 2.476, 6.176], [8.632, 5.957, 11.368], [1.005, 8.616, 11.565], [3.714, 9.413, 10.5], [7.666, 3.903, 9.587], [3.072, 6.487, 8.575], [7.533, 4.379, 8.078], [7.736, 7.226, 11.88], [8.498, 3.562, 5.763], [2.8, 2.696, 7.7], [2.056, 1.494, 9.904], [2.586, 2.074, 12.353], [8.037, 9.805, 15.515], [9.347, 2.106, 7.739], [7.524, 4.675, 6.491], [3.959, 2.639, 13.052], [7.769, 8.031, 7.82], [4.422, 1.468, 14.077], [6.704, 9.218, 7.85], [0.192, 7.016, 9.108], [6.513, 8.142, 14.044], [3.265, 4.152, 5.616], [8.193, 6.123, 6.107], [9.105, 8.671, 5.58], [1.57, 1.254, 11.421], [5.211, 2.828, 12.018], [9.198, 0.639, 9.905], [6.347, 2.001, 11.257], [9.963, 10.041, 5.893], [0.976, 9.902, 5.373], [5.645, 8.907, 6.665], [2.952, 1.328, 8.565], [5.801, 0.482, 11.106], [10.729, 9.749, 16.355], [6.356, 7.169, 12.746], [3.757, 7.9, 11.128], [9.185, 1.936, 10.88], [5.938, 3.135, 18.817], [1.297, 10.218, 11.737], [2.338, 2.895, 6.144], [7.89, 1.908, 11.904], [3.734, 6.721, 10.033], [10.425, 8.07, 12.574], [3.351, 7.867, 7.74], [0.69, 3.065, 6.012], [9.98, 10.101, 7.515], [4.397, 5.188, 6.254], [4.989, 10.207, 9.937], [5.951, 9.119, 9.265], [5.933, 5.686, 13.122], [5.934, 4.643, 6.051], [2.359, 10.478, 5.988], [3.961, 5.355, 7.823], [3.424, 9.337, 5.566], [2.252, 0.192, 7.621], [2.692, 1.472, 5.394], [4.458, 0.77, 8.829], [8.807, 7.499, 6.713], [10.143, 7.243, 7.576], [4.354, 6.725, 5.64], [0.712, 8.316, 9.961], [9.622, 6.291, 10.081], [6.594, 2.692, 9.81], [9.003, 0.622, 8.296], [7.481, 0.161, 7.867], [2.395, 7.824, 11.988], [4.451, 4.696, 23.202], [5.601, 2.945, 23.627], [8.378, 8.303, 19.55], [2.59, 4.619, 15.605], [10.882, 6.618, 17.255], [8.751, 1.236, 19.502], [10.851, 2.954, 23.631], [7.123, 3.786, 17.816], [7.638, 6.43, 19.956], [1.94, 5.117, 17.548], [3.159, 2.952, 23.578], [7.046, 2.893, 19.997], [5.922, 4.696, 21.813], [2.008, 10.009, 19.944], [3.38, 2.974, 16.375], [5.921, 8.198, 21.811], [10.848, 9.954, 23.626], [0.6, 9.79, 18.404], [8.406, 9.952, 23.577], [8.448, 8.202, 21.619], [5.922, 1.199, 21.808], [5.457, 8.644, 16.36], [3.157, 9.949, 23.574], [5.978, 3.447, 15.308], [5.101, 7.903, 11.99], [3.201, 1.204, 21.619], [10.158, 1.084, 17.991], [3.199, 8.203, 21.614], [9.471, 7.064, 15.726], [5.598, 9.948, 23.624], [5.596, 6.446, 23.626], [7.708, 0.94, 17.734], [7.548, 7.849, 15.852], [1.787, 9.954, 22.101], [3.205, 1.114, 19.201], [8.45, 4.7, 21.622], [10.847, 6.451, 23.627], [4.104, 6.79, 18.478], [8.405, 6.455, 23.577], [4.408, 9.752, 18.959], [7.04, 2.948, 22.102], [6.107, 10.112, 17.878], [1.79, 2.955, 22.103], [1.951, 8.197, 17.885], [10.046, 7.952, 18.496], [8.451, 1.204, 21.62], [7.125, 9.976, 19.888], [8.408, 2.952, 23.578], [3.006, 4.844, 19.276], [4.449, 8.197, 23.2], [9.7, 8.201, 23.205], [8.497, 4.568, 19.4], [7.036, 6.448, 22.102], [9.703, 4.701, 23.206], [3.155, 6.453, 23.57], [4.454, 1.198, 23.202], [2.008, 6.458, 20.035], [9.211, 0.756, 16.229], [7.038, 9.95, 22.101], [0.671, 8.203, 21.815], [2.418, 2.917, 19.737], [5.456, 0.715, 16.252], [3.026, 9.613, 15.235], [4.89, 4.284, 19.089], [9.703, 1.203, 23.206], [3.211, 8.134, 19.516], [0.673, 1.207, 21.815], [3.2, 4.698, 21.617], [1.785, 6.452, 22.098], [9.7, 9.97, 19.877], [2.24, 0.574, 17.543], [0.671, 4.702, 21.813], [9.419, 5.231, 12.588], [7.49, 3.982, 16.09], [5.061, 9.882, 14.665], [9.602, 3.013, 19.742], [0.563, 1.343, 14.985], [4.206, 5.85, 15.554], [5.535, 5.095, 14.698], [1.653, 6.691, 15.538], [4.774, 2.216, 15.702], [3.503, 7.658, 16.448], [10.187, 2.939, 13.937], [5.137, 1.733, 18.611], [7.088, 5.68, 15.614], [7.413, 8.433, 17.79], [8.717, 2.804, 15.485], [3.734, 4.008, 13.842], [7.446, 5.058, 10.66], [0.892, 4.447, 14.494], [10.606, 6.534, 13.999], [1.692, 0.151, 15.831]]}, "run_times": ["melt and quench of 2 cells with the learned potential PET-MAD, 64 runs (164 atoms): 1,995 to 9,779 s each on 4 vCPUs (AMD EPYC, Intel Xeon).", "r²SCAN relaxation, 128 runs (164 atoms): 112 to 1,323 s each on 16 vCPUs (AMD EPYC, Intel Xeon).", "HSE06 single point, 4 runs (164 atoms): 465 to 847 s each on 16 vCPUs (AMD EPYC, Intel Xeon)."]}